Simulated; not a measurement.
{"formula": "RbKNbF6", "space_group": "P-31c", "property": "Bader charges", "method": {"name": "r²SCAN, with Bader's analysis of the density", "program": "our DFT code", "known_error": "In our tests on over 100 crystals, our DFT code's and VASP's mean charges of an element differed by 0.01 e in the median, and by about 0.3 e at most, in perchlorates, where our DFT code's match a calculation with all the electrons."}, "notes": ["A Bader charge is not an oxidation state: in a salt it's usually smaller, and in an alloy it also counts how the atoms share the space.", "Our own script averages the atoms' charges, and gives any maximum of the density on a bond between two like atoms of a non-metal or metalloid to those atoms.", "The remaining notes are on the crystal's structure and ground state.", "r²SCAN can choose the wrong magnetic order, or give one to a crystal that really has none."], "caution": "The crystal's structure or ground state is in some doubt; see the notes after the results.", "values": {"mean_charges_e": {"Rb": 0.93, "K": 0.92, "Nb": 2.71, "F": -0.76}, "mean_basin_volumes_Å3": {"Rb": 27.4, "K": 20.5, "Nb": 10.9, "F": 18.1}}, "structure": {"cell": {"a": 6.552, "c": 9.453}, "sites": [["Rb", "2b", 0, 0, 0], ["K", "2c", "1/3", "2/3", 0.25], ["Nb", "2d", "2/3", "1/3", 0.25], ["F", "12i", 0.0726, 0.4074, 0.6417]], "relaxed_in": "r²SCAN", "starting_structure": "a calculated one from the Alexandria database"}, "ground_state": {"method": "r²SCAN", "program": "our DFT code", "energy_above_hull_meV_per_atom": 39, "magnetic_order": "ferromagnetic", "kind_of_order_is_decided_in_this_method": false}, "notes_on_the_results": {"notes": ["The basins leave out 5% of the cell, where the density is under 0.001 electrons per bohr³.", "The remaining notes are on the crystal's structure and ground state.", "The magnetic order is undecided, since the lowest states are too close to rank with confidence.", "Without a U, the gap in r²SCAN of a compound with moments on an open d shell can be several times too narrow."]}, "run_times": {"this_property": ["Our DFT code, r²SCAN single point with Bader charges (18 atoms, 144 k-points, spin-polarised): 23 s on 16 vCPUs (Intel Xeon)."]}}